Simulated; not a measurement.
{"fragment": "CH3OH", "formula": "CH4O", "covered_by": "(EtCp)*, 3 in the cell, or 1.8 a nm²", "abbreviations": {"EtCp": "ethylcyclopentadienyl, C7H9"}, "face": "Ru(10-15)", "about": "Part of a network of reactions for the thermal atomic layer deposition of Ru on itself. The slab was cut from the crystal at rev-vdW-DF2's lattice (a = 2.711, c = 4.276 Å), and is 7.2 Å thick, with its lowest 50% of atoms held. It has narrow (0001) terraces, between steps of both close-packed sorts. In rev-vdW-DF2's tests of this slab with Cl, CO and an adatom, a finer k-mesh than the energies' moved an energy of adsorption by up to 0.01 eV (0.6%), a wider cell (where the site was the same) by 0.01 eV (0.6%), and more held layers by 0.13 eV (7.0%), where the percentages are of those energies' mean size.", "method": "Plane-wave PAW DFT in our DFT code. rev-vdW-DF2 made the structures and vibrations, from starts that learned potentials proposed, and r²SCAN+rVV10, optB88-vdW and RPBE are single points on those structures. optB88-vdW is close kin to rev-vdW-DF2, so their agreement shows little. RPBE has no dispersion, so it binds large fragments too weakly, to the slab and to each other. A star marks what is adsorbed. Energies are electronic, with no zero-point energy unless they say so. PET-MAD ran with D3 dispersion. The slab is Ru100, with its lowest 50 atoms held, in a cell of 1.69 nm² by 25 Å, with a dipole correction. Its k-mesh is 2×2 shifted for structures and 2×2 shifted for energies, which are extrapolated from a Gaussian smearing of 0.2 eV. Each energy had a search for lower electronic states. rev-vdW-DF2's also tested for a magnet, and the other methods have spin only where it found one. In a bond or a structure the slab's atoms are marked (s) and the layer's (l), and z is from the slab's highest atom under the layer alone. Atoms count as bonded within 1.22 times the sum of their covalent radii plus 0.1 Å, and hollows of different stacking aren't told apart. Wavenumbers are with the slab held still, so by the reduced mass the stretch of a bond to one of its atoms is too low, by up to about half where that atom is much the lighter. The layer is held still too, so the stretch of a heavy atom's bond to one of its light atoms can be several times too low. The layer's copies are spectators, and whatever the equation names is added to them. Every structure has that same count, which stay whole on the slab but are arranged anew, and its energy is taken against the layer alone, as its own search arranged it, which needn't be the lowest way. What is added can squeeze the spectators into the rest of a small cell, which can cost more than on a wide face at this coverage. Only a metal atom that is added, bare or in a complex, may bond to spectators, and not if one of its ligands is their like. Any other bond to one counts as another species, and so as another step. Whether such a layer would form, or last at a process's temperature, isn't tested here.", "the_layer_alone_in_rev-vdW-DF2": {"copies_by_their_bonds": {"C to 1 Ru (×4)": 2, "C to 1 Ru (×5)": 1}}, "known_errors": ["Against 9 binding energies of H, O and small molecules on Ru, Rh and Ir, derived from measurements, the mean absolute error was 0.33 eV (29% of the mean size) in rev-vdW-DF2, 0.49 (43%) in r²SCAN+rVV10, 0.33 (29%) in optB88-vdW and 0.29 (25%) in RPBE. In rev-vdW-DF2, all of them were too strong. RPBE's error is mostly that of NH₃ and two alkanes, which it binds too weakly or not at all. In rev-vdW-DF2, 7 differences between them of over 0.2 eV (0.61 on average) were 25% off, and 100% had the right sign. So rev-vdW-DF2 missed our pass mark (0.2 eV and 25%, with differences under 50% off and 85% right in sign). Trends between faces are barely tested. No measured case had a halogen, a precursor or a large ligand, or was on Mo or a compound.", "That check is of clean faces. Among spectators only two values were checked, water's binding among O on Ru and CO's barrier to burning among O on Rh (with 0.44 of a layer, against the measured 0.5), and the mean absolute error was 0.18 eV (20% of the mean size) in rev-vdW-DF2, 0.33 (37%) in r²SCAN+rVV10, 0.18 (21%) in optB88-vdW and 0.27 (30%) in RPBE. These are too few for a pass.", "A lower arrangement may exist. A fragment that is no step's reactant has seldom had such a start.", "Of 161 random states and tops on covered faces, a search twice as long from another seed found one lower by over 0.1 eV for 29 (18%), by 1.12 eV at most, and only a higher one for 25. It found one for 1 of the 2 that had none.", "In 14 random cases with no spin in the narrower cells, VASP's r²SCAN+rVV10 gave the saddles' heights over their two ends within 0.008 eV of this program's on average (1.0% of their mean size), and 0.04 eV at worst."], "search": "The learned potential PET-MAD relaxed 66 starts, and then 48 changes to the lowest. Another learned potential relaxed the lowest again. DFT relaxed 4 of the proposed structures.", "reaction": "CH3OH(g) → CH3OH*", "its_energy_eV": {"covered": {"rev-vdW-DF2": -0.77, "r²SCAN+rVV10": -0.9, "optB88-vdW": -0.8, "RPBE": 0.04, "range": "0.94 eV, 150% of their mean size (0.13 eV without RPBE)", "signs": "differ, but only by RPBE's"}, "clean": {"rev-vdW-DF2": -1.02, "r²SCAN+rVV10": -1.19, "optB88-vdW": -1.04, "RPBE": -0.41}}, "rise_from_the_clean_face_eV": {"rev-vdW-DF2": 0.25, "r²SCAN+rVV10": 0.29, "optB88-vdW": 0.24, "RPBE": 0.45, "range": "0.21 eV, 68% of their mean size (0.05 eV without RPBE)", "signs": "agree"}, "in_rev-vdW-DF2": {"bonded": "O to 1 Ru", "bonded_on_the_clean_face": "O to 1 Ru", "bonds_to_the_slab_Å": {"O5–Ru(s)": [2.27]}, "own_bonds_Å": {"C1–H2": 1.1, "C1–H3": 1.1, "C1–H4": 1.1, "C1–O5": 1.44, "O5–H6": 1.0}, "bader_charge_e": -0.03, "bader_charges_e": {"C1": 0.45, "H2": 0.01, "H3": 0.03, "H4": 0.03, "O5": -1.07, "H6": 0.53}, "work_function_eV": {"the_layer_alone": 3.8, "with_it": 3.64}, "wavenumbers_cm-1": "75 93 134 163 220 242 577 970 1044 1125 1285 1398 1430 1437 2903 2972 3039 3175", "to_the_nearest_spectators_Å": ["H2–H(l) 2.37", "H4–H(l) 2.52", "H6–H(l) 2.70"], "structure_Å": "C1 0.00 0.00 2.59; H2 -0.83 -0.11 3.31; H3 0.11 -0.92 1.99; H4 0.93 0.21 3.12; O5 -0.24 1.13 1.73; H6 -1.02 0.95 1.13; Ru(s) 1.18 1.55 0.01; H(l) -2.12 -1.81 2.31; H(l) 1.79 -2.03 3.90; H(l) -2.75 2.91 1.78"}, "notes": ["Some of the clean face's values are from a cell of another width."], "run_times": ["a search for a fragment's layers with the learned potential PET-MAD (260 atoms): 8,901 s on 16 vCPUs (AMD EPYC).", "anneals by molecular dynamics, and relaxations with a learned potential, and not DFT (148 atoms): 145 s on one shared H100.", "relaxations with a learned potential, and not DFT, 2 runs (148 to 154 atoms): 2 s each on one shared H100.", "rev-vdW-DF2 relaxation of a slab in our DFT code, 8 runs (148 to 154 atoms): 350 to 947 s each on 16 vCPUs (AMD EPYC, Intel Xeon).", "rev-vdW-DF2 single point on a slab in our DFT code, with a search for lower electronic states, 4 runs (148 to 154 atoms): 83 to 1,580 s each on 16 vCPUs (AMD EPYC, Intel Xeon).", "a search for a fragment's poses with the learned potential PET-MAD (106 atoms): 294 s on 16 vCPUs (Intel Xeon).", "a search for a fragment's poses among spectators with the learned potential PET-MAD (154 atoms): 1,236 s on 16 vCPUs (Intel Xeon).", "r²SCAN+rVV10 single point on a slab in our DFT code, with a search for lower electronic states, 2 runs (148 to 154 atoms): 333 to 444 s each on 16 vCPUs (AMD EPYC, Intel Xeon).", "optB88-vdW single point on a slab in our DFT code, with a search for lower electronic states, 2 runs (148 to 154 atoms): 82 to 184 s each on 16 vCPUs (AMD EPYC, Intel Xeon).", "RPBE single point on a slab in our DFT code, with a search for lower electronic states, 2 runs (148 to 154 atoms): 121 to 281 s each on 16 vCPUs (Intel Xeon).", "rev-vdW-DF2 force constants of an adsorbate by finite differences in our DFT code (154 atoms): 1,351 s on 16 vCPUs (AMD EPYC)."]}